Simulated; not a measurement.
{"material": "amorphous Mg₀.₅Si₀.₅O₁.₀₉N₀.₂₇ on GaN", "family": "amorphous insulators on GaN and silicon carbide", "design": {"channel": "GaN", "host": "Mg", "guest": "Si", "share": 0.5, "nitrogen": 0.2}, "what": "band alignment of amorphous Mg₀.₅Si₀.₅O₁.₀₉N₀.₂₇ on GaN(0001)", "method": "The line-up is the mean of 10 stacks in r²SCAN, and the insulator's edges are the median of 6 vibrating cells in dielectric-dependent PBE0. All were quenched with the learned potential PET-MAD. The channel's edges are HSE06's, with spin–orbit coupling. The code is our DFT code, but for the channel's lattice and spin–orbit shift and the permittivity, which are VASP's. The interfaces are abrupt, with no interlayer. A stack has a gap if r²SCAN gives it over 0.3 eV at its one k-point. The others are averaged in, and the barriers are unsound if they are the majority. The optical permittivity is from r²SCAN in VASP.", "check_against_measurements": {"summary": "Barriers for holes were compared with 18 photoemission values from three groups, mostly of simple oxides on GaN. A change of insulator within one group's values was 0.63 eV off, against 1.03 eV for predicting no change, but among the metal oxides alone it was hardly better than predicting no change. Barriers for electrons failed the same check (1.6 eV off, no better than no change), and oxynitrides, the interface's own dipole and the other properties are unchecked.", "properties": {"barrier for holes": {"bar": "missed, with an error in a change of 0.63 eV, where 0.5 was allowed and predicting no change gives 1.03", "least_change_taken_as_resolved": "0.65 eV"}}, "failed": {"barrier for electrons": "an error in a change of 1.63 eV, against a bar of 0.50 and 1.60 for predicting no change"}}, "known_limit": "Against 12 measured cases on GaN and SiC, ten of this method's conduction edges were within about 0.8 eV, as often high as low. MgO's was about 3 eV too low, and that of an oxide of Al and Ti 1.5 eV too high. So a change in the barrier for electrons between insulators was no better than predicting none.", "caveats": ["By our own rule, a cell is partly crystallised if its cations' strongest Bragg peak is over half a perfect crystal's. Glassy ones have 0.15 to 0.4 of it, and some lie between.", "The hybrid's gaps of these glasses can miss those of real films by about 2 eV either way. Silica's is 9.9 eV against a measured 8.9 (Afanas'ev and Stesmans, 2000), and MgO's barriers on GaN are 2.3 eV for holes and 0.1 for electrons, against a measured 1.2 and 2.8 (Supardan and colleagues, 2019)."], "why_null": "On GaN, this method put the conduction edge about 3 eV too low for MgO, and 1.5 eV too high for an oxide of Al and Ti, so it gives no barrier for electrons for insulators like those.", "against_photoemission": "This very pair wasn't compared. In the check's MgO on GaN, the insulator's conduction edge over the channel's valence edge is 2.91 eV below one group's measured value, and the barrier for holes is 1.12 eV above one group's measured value. In the check's SiO₂ on GaN, the barrier for holes is within 0.1 eV of the median of 2 series of measurements (whose values span 1.2 eV). Nitrogen moves the valence edge, and this design may miss by another amount.", "percent_of_stacks_with_a_gap": 80.0, "channel_gap_ev": 3.154, "values": {"electron_barrier_ev": null, "hole_barrier_ev": 0.343, "insulator_gap_ev": 6.35, "density_g_cm3": 2.666, "optical_permittivity": 2.708}, "standard_errors_of_sampling": {"electron_barrier_ev": null, "hole_barrier_ev": 0.172, "insulator_gap_ev": 0.158, "density_g_cm3": 0.034, "optical_permittivity": 0.02}, "partly_crystallised_but_counted_with_the_rest": {"stacks": "0 of 10", "cells_of_the_glass": "0 of 6"}, "definitions": "The barrier for holes is the channel's valence edge less the insulator's, and that for electrons is the insulator's conduction edge less the channel's. By our own rule, the glass's valence edge passes over one filled level for every 20 anions, which in oxides usually puts it 0.2 to 0.7 eV under the highest, and with nitrogen can put it further. Its conduction edge passes over up to as many empty levels that are spread over fewer than ten atoms.", "run_times": ["r²SCAN and HSE06 on the channel's crystal in our DFT code (4 atoms): 11 s on 16 vCPUs (Intel Xeon).", "melt, quench and vibrations of the glass with PET-MAD, 6 runs (123 atoms): 3,328 to 4,312 s each on 4 vCPUs (AMD EPYC).", "r²SCAN relaxation of the glass in our DFT code, 6 runs (123 atoms): 94 to 360 s each on 16 vCPUs (AMD EPYC, Intel Xeon).", "levels of the glass in our DFT code, once with HSE06 and twice with dielectric-dependent PBE0, 6 runs (123 atoms): 238 to 524 s each on 16 vCPUs (AMD EPYC, Intel Xeon).", "melt and quench of the insulator on the channel with PET-MAD, 10 runs (309 atoms): 754 to 1,871 s each on 16 vCPUs (AMD EPYC, Intel Xeon).", "r²SCAN relaxation of the stack in our DFT code, 10 runs (399 atoms): 412 to 1,159 s each on 16 vCPUs (AMD EPYC, Intel Xeon)."]}